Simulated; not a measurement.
{"formula": "Sr4FeRuO8", "space_group": "Cmmm", "property": "phonon spectrum", "method": {"name": "harmonic phonons by finite displacements in r²SCAN+U", "program": "The DFT code for the forces and phonopy 4.13 for the interpolation, with our own scripts for the force constants and sums", "known_error": "In our tests of r²SCAN on magnetic insulators, mostly with a U, the highest optical frequency at Γ, without any longitudinal shift, was typically 1% from the measured one and at worst 35% (17 crystals), and the entropy, which lacks the spins' part, up to 22% too low (4)."}, "notes": ["The force constants are from frozen waves at 8 distinct wavevectors, on a superlattice that is at least 11 Å across.", "Its magnetic state has less symmetry than its space group, as has any distortion that comes with it, which can split modes, and where it makes two kinds of one named point, the softer is listed.", "The LO–TO splitting is from Born charges and ε∞ found by perturbation theory with PBEsol+U, on the crystal as relaxed in PBEsol+U, with a U of 3.5 eV on Fe and 3.5 eV on Ru, so the longitudinal modes and the highest frequency are less sure than the rest.", "The optical frequencies at Γ are without the shift of the longitudinal modes.", "The sums over the modes are given whether or not the crystal survives to each temperature, and leave out anharmonicity, thermal expansion and the spins' part.", "An instability between the calculated wavevectors could be missed, as could a weak one to a uniform strain.", "The Debye temperature is that of a Debye spectrum with the same mean frequency, and can lie far from the usual one, which rests on the sound waves.", "The dispersion's lines are in the reciprocal axes of the conventional cell, and run from Γ up to the wave that doubles the primitive cell. A point with * is interpolated, which is least sure for the lowest branches, and can make a real mode imaginary. At ζ = 0 the longitudinal modes have their shift for that direction. The moments make some equivalent directions unlike. Each line is only one of those, and its indices don't say which.", "Wavevectors q are in the reciprocal axes of the conventional cell. After ≡ comes the shortest equivalent one.", "The remaining notes are on the crystal's structure and ground state.", "r²SCAN+U can choose the wrong magnetic order, or give one to a crystal that really has none."], "caution": "The crystal's structure or ground state is in some doubt; see the notes after the results.", "structure": {"cell": {"a": 5.532, "b": 12.564, "c": 5.535}, "sites": [["Sr", "4i", 0, 0.3545, 0], ["Sr", "4j", 0, 0.1439, 0.5], ["Fe", "2a", 0, 0, 0], ["Ru", "2c", 0.5, 0, 0.5], ["O", "4i", 0, 0.161, 0], ["O", "4j", 0, 0.3412, 0.5], ["O", "8o", 0.2532, 0, 0.2551]], "relaxed_in": "r²SCAN+U (U = 2.5 eV on Fe)", "starting_structure": "a calculated one from the Materials Project"}, "values": {"has_imaginary_modes": false, "highest_frequency_cm-1": 780, "optical_frequencies_at_gamma_cm-1": [68, 99, 109, 110, 115, 115, 118, 140, 144, 144, 149, 169, 196, 200, 203, 205, 227, 239, 250, 252, 257, 263, 283, 290, 297, 353, 372, 383, 385, 388, 419, 457, 459, 486, 562, 601, 620, 624, 779], "highest_longitudinal_frequency_at_gamma_cm-1": 780, "frequencies_at_zone_boundary_cm-1": {"q = (1, 0, 0) ≡ (0, 1, 0)": [70, 70, 76, 86, 97, 106, 106, 111, 124, 140, 144, 145, 149, 149, 164, 173, 183, 198, 210, 231, 231, 239, 250, 261, 262, 285, 293, 297, 369, 382, 382, 389, 420, 422, 453, 466, 595, 600, 604, 621, 624, 779], "q = (1, 0, 1/2) ≡ (0, 1, 1/2)": [81, 84, 100, 106, 112, 114, 116, 126, 145, 154, 156, 156, 159, 161, 172, 177, 182, 197, 211, 218, 229, 245, 245, 269, 302, 312, 317, 339, 352, 359, 390, 400, 406, 408, 438, 482, 532, 554, 580, 642, 761, 766], "q = (1/2, 1/2, 0)": [83, 87, 90, 95, 106, 111, 115, 124, 134, 141, 163, 163, 164, 170, 175, 178, 186, 198, 216, 221, 230, 249, 256, 262, 296, 313, 319, 338, 356, 363, 372, 389, 410, 418, 441, 482, 533, 535, 574, 645, 750, 772], "q = (0, 0, 1/2)": [86, 86, 86, 89, 107, 112, 113, 114, 124, 126, 165, 165, 173, 174, 177, 184, 194, 202, 214, 237, 245, 247, 254, 255, 290, 320, 330, 341, 354, 356, 361, 392, 401, 434, 455, 482, 488, 542, 580, 641, 763, 772], "q = (1/2, 1/2, 1/2)": [92, 93, 99, 105, 106, 107, 124, 127, 141, 144, 147, 147, 149, 150, 188, 192, 201, 229, 247, 252, 255, 260, 267, 269, 279, 300, 301, 328, 338, 357, 393, 405, 407, 415, 456, 472, 520, 527, 620, 624, 734, 738]}, "dispersion_cm-1": {"(ζ, 0, 0)": {"ζ = 0": [0, 0, 0, 68, 99, 110, 112, 115, 115, 118, 140, 144, 149, 167, 169, 196, 200, 203, 214, 227, 239, 252, 257, 263, 264, 290, 297, 353, 372, 373, 385, 388, 402, 420, 457, 460, 486, 562, 601, 624, 715, 780], "ζ = 1/2*": [82, 86, 90, 99, 108, 109, 113, 122, 127, 150, 155, 157, 167, 173, 176, 183, 191, 204, 209, 216, 237, 243, 257, 261, 296, 314, 322, 338, 356, 363, 370, 384, 410, 416, 461, 467, 530, 538, 574, 645, 750, 772], "ζ = 1": [70, 70, 76, 86, 97, 106, 106, 111, 124, 140, 144, 145, 149, 149, 164, 173, 183, 198, 210, 231, 231, 239, 250, 261, 262, 285, 293, 297, 369, 382, 382, 389, 420, 422, 453, 466, 595, 600, 604, 621, 624, 779]}, "(0, ζ, 0)": {"ζ = 0": [0, 0, 0, 68, 99, 109, 110, 115, 115, 118, 140, 144, 144, 149, 169, 200, 203, 205, 215, 227, 239, 250, 252, 257, 263, 283, 290, 297, 373, 378, 383, 388, 419, 423, 459, 463, 562, 601, 620, 621, 624, 779], "ζ = 1/2*": [44, 44, 81, 85, 89, 108, 109, 111, 113, 115, 143, 144, 148, 160, 167, 168, 190, 205, 225, 227, 240, 241, 252, 259, 262, 287, 287, 297, 372, 376, 387, 387, 417, 427, 450, 468, 575, 601, 616, 621, 624, 779], "ζ = 1": [70, 70, 76, 86, 97, 106, 106, 111, 124, 140, 144, 145, 149, 149, 164, 173, 183, 198, 210, 231, 231, 239, 250, 261, 262, 285, 293, 297, 369, 382, 382, 389, 420, 422, 453, 466, 595, 600, 604, 621, 624, 779]}, "(0, 0, ζ)": {"ζ = 0": [0, 0, 0, 68, 99, 109, 110, 115, 115, 128, 140, 144, 144, 166, 169, 196, 200, 203, 205, 239, 240, 250, 252, 257, 276, 283, 297, 353, 373, 381, 383, 385, 406, 419, 457, 459, 486, 562, 602, 621, 722, 779], "ζ = 1/4*": [51, 54, 86, 86, 101, 104, 111, 120, 124, 130, 151, 151, 156, 162, 172, 191, 197, 202, 216, 232, 241, 252, 256, 257, 282, 287, 322, 351, 362, 371, 373, 387, 404, 426, 456, 472, 487, 551, 589, 633, 740, 778], "ζ = 1/2": [86, 86, 86, 89, 107, 112, 113, 114, 124, 126, 165, 165, 173, 174, 177, 184, 194, 202, 214, 237, 245, 247, 254, 255, 290, 320, 330, 341, 354, 356, 361, 392, 401, 434, 455, 482, 488, 542, 580, 641, 763, 772]}}, "density_of_states": {"bin_width_cm-1": 40, "percent_of_modes": [0, 2, 15, 12, 11, 7, 10, 6, 5, 7, 5, 4, 1, 3, 2, 3, 0, 0, 2, 2]}, "mean_frequency_cm-1": 290, "mean_frequency_by_element_cm-1": {"Sr": 136, "Fe": 256, "Ru": 274, "O": 373}, "debye_temperature_of_the_mean_frequency_K": 556, "widest_gap_cm-1": 0, "zero_point_energy_meV_per_atom": 53.9, "vibrational_free_energy_meV_per_atom": {"50 K": 54, "100 K": 52, "200 K": 40, "298 K": 19, "600 K": -82, "1000 K": -273}, "vibrational_entropy_J_per_K_mol_atoms": {"50 K": 1.6, "100 K": 6.4, "200 K": 16.1, "298 K": 23.8, "600 K": 39.4, "1000 K": 51.8}, "isochoric_heat_capacity_J_per_K_mol_atoms": {"50 K": 4.0, "100 K": 10.3, "200 K": 17.5, "298 K": 20.7, "600 K": 23.7, "1000 K": 24.5}, "isochoric_specific_heat_at_298_K_J_per_g_K": 0.456, "mean_on_site_force_constant_N_per_m": {"Sr": 111, "Fe": 244, "Ru": 590, "O": 161}, "rms_displacement_along_one_axis_at_298_K_Å": {"Sr": 0.081, "Fe": 0.064, "Ru": 0.054, "O": 0.093}, "rms_displacement_along_one_axis_at_0_K_Å": {"Sr": 0.04, "Fe": 0.038, "Ru": 0.029, "O": 0.061}, "rms_displacement_by_axis_at_298_K_Å": {"Sr": {"a": 0.087, "b": 0.067, "c": 0.088}, "Fe": {"a": 0.059, "b": 0.072, "c": 0.059}, "Ru": {"a": 0.051, "b": 0.06, "c": 0.051}, "O": {"a": 0.094, "b": 0.088, "c": 0.095}}}, "ground_state": {"method": "r²SCAN+U", "program": "dft", "energy_above_hull_meV_per_atom": 0, "magnetic_order": "antiferromagnetic"}, "notes_on_the_results": {"notes": ["The zone's boundary is listed only where a wave doubles the cell. The softest mode there has 57% of its kinetic energy on Sr, 17% on Ru, 16% on O and 11% on Fe, and moves the atoms mostly along c.", "The spectrum has no gap wider than 6 cm⁻¹.", "The forces are those of its calculated antiferromagnetic order at 0 K.", "The remaining notes are on the crystal's structure and ground state.", "In its magnetic order, a distortion shifts atoms by up to 0.02 Å, which is averaged out in the structure that is given.", "The crystal has moments on Ru, which has no U, and in our tests on such compounds the gap in r²SCAN+U was typically a third of HSE06's.", "The ground state leaves out spin–orbit coupling, which is strong on Ru, and can change or remove the moments, and with them the order and any gap."]}, "run_times": {"this_property": ["r²SCAN+U single point, 215 runs (spin-polarised): from 25 s (28 atoms, 64 k-points) to 1.9 min (56 atoms, 32 k-points) on 16 vCPUs (AMD EPYC), summing to 3.9 h.", "PBEsol+U single point (28 atoms, 24 k-points, spin-polarised): 40 s on 4 vCPUs (AMD EPYC).", "PBEsol+U single point, 2 runs (28 atoms, spin-polarised): 24 s (120 k-points) and 32 s (128 k-points) on 16 vCPUs (AMD EPYC).", "PBEsol+U relaxation (28 atoms, 60 k-points, spin-polarised, 7 steps): 32 s on 16 vCPUs (AMD EPYC).", "PBEsol+U single point with band energies, 2 runs (28 atoms, 120 k-points, spin-polarised): 53 s (bands at 41 k-points) and 93 s (bands at 116 k-points) on 16 vCPUs (AMD EPYC).", "PBEsol+U DFPT permittivity and Born charges with their ground state (28 atoms, 120 k-points, further k-points of its own for the field's response, spin-polarised): 4.3 min on 16 vCPUs (AMD EPYC).", "phonopy, phonon spectrum and thermal properties from given force constants (14 atoms): 11 s on 4 vCPUs (Intel Xeon).", "phonopy, phonon density of states from given force constants (14 atoms): 4 s on 4 vCPUs (Intel Xeon).", "phonopy, phonon dispersion from given force constants (14 atoms): 1 s on 4 vCPUs (Intel Xeon).", "Together these used 64 vCPU-hours."]}}